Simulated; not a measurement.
{"material": "amorphous Ge₇Te₅₅Se₃₈", "family": "infrared chalcogenide glasses", "design": {"base": "Te", "second": "Se", "second_percent": 38, "third": "Ge", "third_percent": 7, "fourth": null, "fourth_percent": 0}, "nominal_atomic_percent": {"Ge": 7.0, "Se": 38.0, "Te": 55.0}, "method": "One cell of this glass. A learned potential (a NEP) made a melt of about 100 atoms at 1400 K. The DFT code then cooled it on r²SCAN+rVV10's own forces, from 1200 to 300 K at 14 K/ps under 0.3 GPa, at Γ, with large-core PAW datasets, a cutoff of 300 eV, a smearing of 0.15 eV, steps of 10 fs and a loose convergence of the electrons. It then relaxed the atoms and the volume at 0 K, with its usual datasets. One cell's values scatter about the glass's. The load was chosen to bring six trial glasses near their measured densities when a learned potential cooled them. So fast a quench leaves more disorder than a real glass has, and the composition may really crystallise or unmix. The DFT code calculated the cells in r²SCAN+rVV10 at Γ, without spin. A cell counts as relaxed if no force is over 0.15 eV/Å. A learned potential proposes how the ions follow a strain or a field, and directions in which it slides are pinned. That can leave one cell's modulus a fifth too high. The moduli are Voigt's averages, an upper bound. Neighbours are counted within 0.4 Å of the sum of their covalent radii but not across four-membered rings, and their means are over the atoms. The mean bond length averages each kind of bond's median. The formation energy is from the elements' crystals, in the same build and at the same cutoff but on their own k-meshes, with no correction. The electrons' responses are plain r²SCAN's. ε∞ and the Born charges are by perturbation theory, on a shifted 2×2×2 mesh. The spectrum is the DFT code's, of independent electrons on a 2×2×2 mesh, with the empty bands raised by HSE06's shift. Tauc's line is fitted where α is 100,000 to 400,000 per cm. The index is at 1550 nm, from that spectrum alone. The index leaves out the defects' absorption, below the Tauc gap or under 0.25 eV in r²SCAN. From that cut up to the foot of the range of Tauc's fit, or to 0.2 eV above the cut if that is higher, ε₂ is capped by a curve of Tauc's form, (1 − cut/E)², which is scaled to meet the spectrum there, so that ε₂ falls to zero with no step. That shape is a choice. The cut, and the share of ε₂ that the cap keeps, are the whole glass's. A nearly gapless cell's index can be a fifth from the others'. In plain r²SCAN this cell's gap is 0.68 eV at Γ, but 0.47 eV on the spectrum's mesh, so a gap at Γ overstates its band gap.", "check_against_measurements": "None of these values has been checked against measurements.", "atoms_in_the_cell": {"Ge": 7, "Se": 38, "Te": 55}, "density_g_per_cm3": 5.167, "youngs_modulus_gpa": null, "mean_coordination": 2.28, "mean_bond_length_angstrom": 2.617, "formation_energy_ev_per_atom": 0.047, "static_dielectric_constant": 24.048, "refractive_index": 3.821, "tauc_gap_ev": 0.743, "bulk_modulus_gpa": null, "shear_modulus_gpa": null, "electronic_dielectric_constant": 13.481, "hse06_gap_between_levels_at_gamma_ev": 1.042, "failures": [], "structure_relaxed_by_dft": {"cubic_cell_side_angstrom": 15.012, "positions_angstrom": {"Ge": [[5.082, 6.803, 0.101], [1.35, 13.067, 0.437], [6.16, 0.084, 12.34], [4.398, 7.819, 12.301], [13.262, 5.691, 6.379], [7.669, 12.703, 14.114], [5.302, 3.426, 11.121]], "Se": [[14.089, 9.037, 7.166], [14.036, 14.394, 6.598], [3.787, 4.756, 5.49], [10.716, 13.964, 1.13], [1.243, 11.234, 8.785], [2.95, 9.7, 12.554], [5.769, 11.511, 4.597], [0.475, 4.584, 1.014], [5.856, 14.968, 9.987], [1.746, 2.186, 10.375], [6.033, 0.906, 5.958], [12.791, 3.525, 7.105], [8.214, 1.122, 6.857], [8.995, 10.981, 13.122], [3.63, 5.859, 13.452], [13.24, 14.126, 10.928], [12.462, 10.614, 11.735], [3.64, 8.672, 6.522], [12.605, 2.198, 14.66], [8.775, 9.617, 4.07], [2.567, 0.031, 8.089], [11.9, 11.725, 0.769], [3.805, 2.646, 1.945], [12.602, 12.138, 4.237], [0.282, 12.1, 13.584], [5.066, 2.098, 13.087], [2.7, 11.438, 1.516], [0.152, 9.28, 3.785], [4.085, 7.966, 1.909], [6.572, 2.147, 9.574], [7.557, 12.208, 10.34], [0.355, 2.502, 12.254], [6.273, 8.342, 13.704], [13.854, 5.652, 4.047], [11.709, 11.28, 6.162], [2.676, 14.732, 14.402], [8.606, 12.372, 6.589], [6.249, 8.361, 2.8]], "Te": [[10.451, 6.058, 2.363], [3.5, 9.882, 8.777], [9.98, 10.132, 0.395], [8.918, 6.176, 0.094], [11.9, 5.008, 12.58], [11.716, 9.206, 9.665], [9.506, 3.484, 12.563], [10.956, 8.647, 3.195], [0.442, 14.796, 12.83], [2.955, 13.515, 6.163], [7.069, 5.367, 11.035], [6.643, 5.979, 3.886], [5.253, 12.78, 13.147], [6.033, 3.696, 6.188], [11.301, 7.678, 13.504], [6.527, 4.823, 1.032], [0.818, 8.579, 11.655], [13.327, 7.419, 0.378], [0.35, 6.904, 7.522], [11.177, 12.824, 11.917], [9.651, 12.866, 9.007], [14.597, 5.98, 10.126], [3.474, 10.42, 4.666], [9.888, 2.014, 10.194], [7.283, 1.321, 2.993], [12.192, 4.558, 9.558], [0.872, 2.104, 4.686], [9.372, 8.161, 10.742], [11.405, 7.473, 6.87], [1.979, 2.674, 0.182], [0.145, 12.688, 5.036], [10.796, 2.384, 3.865], [8.293, 9.472, 6.646], [5.937, 13.021, 6.703], [5.056, 6.979, 9.88], [7.226, 9.713, 9.855], [7.406, 12.36, 1.65], [7.273, 6.721, 6.718], [12.886, 12.739, 8.103], [9.616, 5.244, 6.76], [9.587, 1.767, 1.42], [8.583, 0.021, 13.367], [0.7, 9.794, 1.329], [0.382, 6.694, 13.667], [14.506, 14.071, 2.062], [12.659, 1.769, 10.637], [1.958, 13.292, 9.991], [1.054, 6.89, 4.112], [12.939, 14.606, 14.733], [5.773, 14.644, 1.496], [13.441, 3.206, 1.819], [10.024, 0.167, 5.304], [3.038, 4.392, 10.174], [3.127, 0.866, 3.757], [1.989, 3.508, 6.829]]}}, "notes_on_the_results": {"why_null": "Values of youngs_modulus_gpa, bulk_modulus_gpa and shear_modulus_gpa that aren't known to be sound are left out."}, "run_times": ["melt and quench on a learned NEP in LAMMPS, and an anneal on PET-MAD-S 1.6, of which only 4 hot melts are used here, 6 runs (100 atoms): 1,054 to 1,641 s each on 4 vCPUs (AMD EPYC).", "r²SCAN+rVV10 dynamics in the DFT code, for one of a quench's four stages, 16 runs (100 atoms): 168 to 298 s each on one H100.", "r²SCAN+rVV10 relaxation, 4 runs (100 atoms): 189 to 317 s each on 8 vCPUs (Intel Xeon).", "r²SCAN optical spectrum and HSE06 levels in the DFT code, 4 runs (100 atoms): 117 to 197 s each on 16 vCPUs (AMD EPYC, Intel Xeon).", "r²SCAN+rVV10 elastic constants in the DFT code, with the ions' moves proposed by the learned potential PET-MAD-S 1.6, 4 runs (100 atoms): 226 to 433 s each on 16 vCPUs (AMD EPYC).", "r²SCAN response to a field in the DFT code, 3 runs (100 atoms): 29 to 37 s each on one H100.", "r²SCAN+rVV10 force constants in the DFT code, along moves proposed by the learned potential PET-MAD-S 1.6, 2 runs (100 atoms): 145 to 253 s each on 16 vCPUs (AMD EPYC).", "r²SCAN+rVV10 force constants in the DFT code, with no result: 165 s on 16 vCPUs (AMD EPYC)."]}